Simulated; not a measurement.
{"formula": "CoPt3", "space_group": "Pm-3m", "property": "relaxed structure and ground state", "method": {"name": "PBE0", "program": "dft", "in_general": "The crystal is relaxed with density functional theory in a plane-wave PAW code, using PBE0, a hybrid functional with a quarter of exact exchange, with spin. DFT starts from a learned potential's guess (PET-MAD or PET-OMat) where that lies near the starting structure, and from the starting structure too where the guess goes far. A few collinear magnetic orders are tried wherever a moment survives, and the relaxation keeps the starting symmetry unless such an order lowers it. All this is at 0 K, for perfectly ordered crystals, without zero-point energy, spin–orbit coupling, a Hubbard U or long-range dispersion forces. Here r²SCAN relaxes each crystal first and searches its magnetic orders. PBE0 then relaxes it again on a coarser k-mesh, and its energy is corrected to the usual mesh by the change that r²SCAN shows between the two. In HSE06, where we tested it, that leaves an error of about 2 meV per atom in an insulator, and up to 20 in a metal. Where both functionals give a crystal no moments and a gap of over 0.15 eV, and r²SCAN shows that the coarser mesh displaces its structure, that is corrected in the same way.", "caveats": ["In a magnetic alloy or element, PBE0 has several states of the d orbitals, and one of lower symmetry may lie below this one. In our tests in HSE06 one did in four of eight such metals, by 0.04 to 0.21 eV per atom. Opposed spins can themselves lower the symmetry and reach such a state, so the difference between the two orders may be off by as much.", "The hcp Co that was compared keeps the crystal's symmetry. In our tests in HSE06, a state of its d orbitals with lower symmetry lay up to 0.11 eV per atom below that, though still above fcc Co."]}, "notes": ["In a magnetic alloy or element, PBE0 has several states of the d orbitals, and one of lower symmetry may lie below this one. In our tests in HSE06 one did in four of eight such metals, by 0.04 to 0.21 eV per atom. Opposed spins can themselves lower the symmetry and reach such a state, so the difference between the two orders may be off by as much.", "PBE0 began from r²SCAN's result, and ran on a coarser k-mesh. Its energy is corrected to the usual mesh by the change that r²SCAN shows between the two, which in a metal leaves it uncertain by 5 to 20 meV per atom.", "The hcp Co that was compared keeps the crystal's symmetry. In our tests in HSE06, a state of its d orbitals with lower symmetry lay up to 0.11 eV per atom below that, though still above fcc Co."], "values": {"volume_Å3_per_atom": 14.67, "density_g_per_cm3": 18.23, "formation_energy_eV_per_atom": -0.337, "band_gap_eV": 0.0, "magnetic_order": "ferromagnetic", "net_spin_moment_μB_per_formula_unit": 3.42, "largest_atomic_spin_moment_μB": 2.51}, "structure": {"cell": {"a": 3.886}, "sites": [["Co", "1a", 0, 0, 0], ["Pt", "3c", 0, 0.5, 0.5]], "relaxed_in": "PBE0", "starting_structure": "a measured one from the Crystallography Open Database", "before_relaxation": {"space_group": "Pm-3m", "cell": {"a": 3.831}, "sites": [["Co", "1a", 0, 0, 0], ["Pt", "3c", 0, 0.5, 0.5]]}}, "measured": ["Measured at an unlisted temperature: a = 3.831 Å (Geisler and Martin, Journal of Applied Physics 23, 375, 1952; COD 1524398). The relaxed volume is 4.4% larger."], "notes_on_the_results": {"notes": ["Relaxed CoPt₃: space group Pm-3m, 4 atoms in the primitive cell, 14.67 Å³ per atom, 18.23 g/cm³", "Neighbours: Co has 12 Pt at 2.75 Å [cuboctahedron]. Pt has 4 Co at 2.75 Å and 8 Pt at 2.75 Å [cuboctahedron]. The shortest Co–Co distance is 3.89 Å.", "Formation energy: −0.337 eV per atom, from ferromagnetic fcc Co (space group Fm-3m; PBE0 puts this form 130 meV per atom lower than hcp Co) and fcc Pt (space group Fm-3m, ferromagnetic in the lowest state that our search found in PBE0, unlike the real metal).", "Magnetism: ferromagnetic, with a net moment of 3.42 μB per formula unit (μ₀M = 0.679 T). The moments within atomic spheres, whose radii are about 0.4 of each atom's shortest bond and so grow with it, are Co 2.51, Pt 0.37 μB. r²SCAN searched the magnetic orders from six collinear starts, and its best with opposed spins was then relaxed in PBE0 too. In PBE0 that lies 148 meV per Co above parallel spins, give or take 80 on these k-meshes. In r²SCAN itself, the best order with opposed spins lies 50 meV per Co above parallel spins.", "r²SCAN had relaxed the crystal to 14.50 Å³ per atom.", "Band gap (PBE0): none, so it is a metal."]}, "run_times": {"this_calculation": ["r²SCAN single point, 14 runs: from 3 s (4 atoms, 9×9×9 k-mesh, light settings) to 78 s (8 atoms, 810 k-points, spin-polarised) on 4 vCPUs (Intel Xeon), summing to 4.0 min.", "r²SCAN single point (16 atoms, 256 k-points, spin-polarised, light settings): 11 s on 16 vCPUs (AMD EPYC).", "r²SCAN relaxation (4 atoms, 686 k-points, spin-polarised, 4 steps): 11 s on 4 vCPUs (Intel Xeon).", "r²SCAN relaxation (4 atoms, 3,456 k-points, spin-polarised, 4 steps): 35 s on 16 vCPUs (AMD EPYC).", "r²SCAN single point (8 atoms, 810 k-points, spin-polarised): 58 s on 16 vCPUs (Intel Xeon).", "PBE0 single point, 4 runs (spin-polarised): from 50 s (4 atoms, 432 k-points) to 4.8 min (8 atoms, 216 k-points) on 16 vCPUs, summing to 12 min.", "PBE0 relaxation, 2 runs (spin-polarised): 3.0 min (4 atoms, 432 k-points, 4 steps) and 17 min (8 atoms, 216 k-points, 5 steps) on 16 vCPUs (Intel Xeon).", "Together these used 9.0 vCPU-hours."]}}